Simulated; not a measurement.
{"formula": "Ca2AgScTe4", "space_group": "P2/m", "property": "band gap", "method": {"name": "HSE06, without phonons or spin–orbit coupling, but for the values that name the coupling", "program": "dft", "known_error": "In our tests on 80 compounds of Cu or Ag, HSE06 missed the measured gap by 0.35 eV on average, and was usually too narrow."}, "notes": ["HSE06's band edges were sought on its k-mesh, at points where the ground state's bands lie at or near their edges, and where its own levels pointed to a narrower gap. So a place that symmetry doesn't fix is usually taken from those bands, and is only rough.", "The change that spin–orbit coupling makes to the gap is from HSE06 made self-consistent with it.", "Coordinates of k are in the reciprocal axes of the conventional cell."], "structure": {"cell": {"a": 7.472, "b": 4.34, "c": 7.593, "beta": 109.66}, "sites": [["Ag", "1a", 0, 0, 0], ["Ca", "1e", 0.5, 0.5, 0], ["Ca", "1g", 0.5, 0, 0.5], ["Sc", "1f", 0, 0.5, 0.5], ["Te", "2m", 0.2332, 0, 0.7359], ["Te", "2n", 0.2293, 0.5, 0.2503]], "relaxed_in": "r²SCAN+rVV10", "starting_structure": "a calculated one from the Alexandria database"}, "values": {"band_gap_eV": 0.86, "gap_type": "indirect", "valence_top_at": "zone-boundary point k = (0, 0, 0.5)", "conduction_bottom_at": "Γ", "least_direct_gap_eV": 1.27, "least_direct_gap_at": "near k = (0.07, 0, −0.25)", "band_gap_with_spin_orbit_eV": 0.76, "least_direct_gap_with_spin_orbit_eV": 0.98}, "ground_state": {"method": "r²SCAN+rVV10", "program": "dft", "energy_above_hull_meV_per_atom": 85, "band_gap_eV": 0.38, "band_gap_with_spin_orbit_eV": 0.31, "magnetic_order": "none"}, "run_times": {"this_property": ["HSE06 single point with band energies, 2 runs (8 atoms): 11 s (16 k-points, bands at 1 k-point) and 36 s (72 k-points, bands at 5 k-points) on 16 vCPUs (Intel Xeon).", "HSE06 single point (8 atoms, 72 k-points): 30 s on 16 vCPUs (Intel Xeon).", "HSE06+SOC single point with band energies (8 atoms, 16 k-points, bands at 1 k-point): 2.0 min on 16 vCPUs (Intel Xeon).", "Together these used 52 vCPU-minutes."]}}